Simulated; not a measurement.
{"formula": "NaBaPdH3", "space_group": "P6_3/mmc", "property": "point defect", "of": {"defect": "Pd vacancy"}, "method": {"name": "r²SCAN supercell at one k-point, searched from several starting structures in PBEsol, corrected for its size, and set against HSE06's band edges", "program": "VASP 6.6.1, with our DFT code for the band edges and the permittivity, and pydefect 0.10.1 for the correction"}, "notes": ["Charges from +2 to −2 were calculated, in a supercell of 72 atoms whose images lie 10.5 Å apart. There, at one mean-value k-point, away from Γ, VASP relaxed 15 defect structures with PBEsol, and then, with r²SCAN, the best at each charge that the defect held. A relaxation stops, often at its first step in the second functional, once it is predicted to gain under 4 meV more in the first or 8 meV in the second, and that gain is counted. One that runs out of steps may have up to 50 meV left. The size correction (after Kumagai and Oba) uses a static permittivity of 12.8 to 17.0 by axis.", "Only the nearest neighbours are listed, so longer bonds may be left out.", "The remaining notes are on the crystal's structure and ground state.", "The gap in r²SCAN is typically 20 to 30% too narrow, by our tests."], "caution": "Some of these results are doubtful; see the notes after them.", "values": {"stable_charges": null, "transition_levels": null, "formation_energy_with_fermi_level_at_valence_band_top_eV": null, "formation_energy_with_fermi_level_in_mid_gap_eV": null}, "structure": {"cell": {"a": 6.066, "c": 6.055}, "sites": [["Na", "2a", 0, 0, 0], ["Ba", "2c", "1/3", "2/3", 0.25], ["Pd", "2d", "1/3", "2/3", 0.75], ["H", "6h", 0.8312, 0.6624, 0.25]], "relaxed_in": "r²SCAN", "starting_structure": "a calculated one from the Materials Project"}, "ground_state": {"method": "r²SCAN", "program": "our DFT code", "energy_above_hull_meV_per_atom": 0, "magnetic_order": "none"}, "notes_on_the_results": {"notes": ["The band edges are HSE06's, by our DFT code, 2.3 eV apart. Aligned by the mean electrostatic potential, HSE06's valence-band top lies 0.44 eV below r²SCAN's, and its conduction-band bottom 0.12 eV above r²SCAN's, whose gap is 1.78 eV with the supercell's settings. Unless it is said below, a deep level stays put while those edges move, so its depth changes by that edge's shift.", "The defect's levels aren't settled, since at a charge of −2 the whole cell rearranged. Started from the same rearrangement, the perfect supercell gains nothing that matters in PBEsol, so the rearrangement is the defect's own, and reaches too far for this cell.", "The study goes on without counting those runs of the defect, so none of the numbers below is settled. That leaves no calculated state at a charge of −2, though one there may be stable. It may lie far lower, so any formation energy below may be far too high, and any charge beyond those that were calculated is a guess. As the Fermi level rises through the gap, the defect's charge goes from +2 to 0. (+2/0) lies 0.14 eV above the valence-band top and 2.20 eV below the conduction-band bottom. It takes more than one electron at once (negative U), and there the charge +1 lies 0.14 eV higher. But one of the defect's orbitals is on the border between those that move with their band edge and those that don't, which leaves its donor level (between 1.90 and 2.20 eV below the conduction-band bottom) and its deepest level (between 0.14 and 0.45 eV from the nearer band edge) unsettled.", "At a charge of 0, its 3 nearest H (at first 1.73 Å away) move about 0.1 Å outwards. At a charge of +2, one H atom nearby moves 1.2 Å, and then has 1 H at 0.78 Å, while one other H atom moves 1.1 Å.", "Formation energy, not settled: 0.41 eV with the Fermi level in mid-gap (0.12 eV at the valence-band top and 0.41 eV at the conduction-band bottom), with a chemical potential, counted from the element at 0 K, of −0.54 eV for Pd, in equilibrium with solid Ba₂PdH₄ from the Materials Project, solid BaPd₂ from the Materials Project and solid NaH from the Materials Project. By these energies the crystal can't form from H₂ at 1000 K and 1 bar (−0.71 eV for H), so the growth that needs the least of that gas is taken, whether or not it is the best.", "At a charge of +2 the defect can capture an electron from the conduction-band bottom, which frees 2.06 eV. Its luminescence isn't settled, since its level (+2/+1) turns on whether one of its orbitals moves with a band edge, which is in doubt, so these numbers are only for information. The atoms then move, by 13.8 amu^½ Å in mass-weighted distance, and give 1.49 eV to phonons, so the emission peaks at 0.57 eV. Of that relaxation, 0.30 eV is the correction for the cell's size, mostly for the ions' polarisation beyond it. The motion and its forces are only those within the cell. By the forces that set off that motion, the phonons' mean energy is 64 meV, and so the Huang–Rhys factor is 23. That makes the band 0.73 eV wide at half its height in the cold, and 0.79 eV at 300 K. The two states' parabolas cross 0.05 eV up, which is the classical barrier to capture without light. Any error in HSE06's gap passes into these energies. This capture is at the level (+2/+1), 0.28 eV above the valence-band top and 2.06 eV below the conduction-band bottom. That isn't among the levels above, since the state at a charge of +1 misses being stable by 0.14 eV where it comes nearest. In that state, with one unpaired electron and 49% of the atoms' spin on one Pd, its 3 nearest H (at first 1.73 Å away) move about 0.05 Å outwards.", "At a charge of −2 at least one starting structure didn't settle, or rearranged the whole cell, and is left out. That near the valence-band top, and at so high a charge, (+2/0) may not lie in the gap at all, given the error of the correction for the cell's size. (+2/0) lies inside r²SCAN's own valence band, and is in the gap only if it really stays put while that edge moves to HSE06's.", "These further numbers aren't settled. A state at a charge of −2 isn't counted, since the whole cell rearranged. If it is counted, then by r²SCAN's own states, at +2, +1, 0 and −2, the uncounted state at a charge of −2 misses being stable by 0.15 eV. A carrier in a wide orbital is counted from its band edge there, and moves with it from r²SCAN to HSE06. The energy of so spread an electron depends on the cell. At its one k-point, the perfect crystal's lowest empty level lies 0.15 eV above the conduction-band bottom."], "on_the_method": {"known_error": "This sort of defect wasn't checked systematically, but donors' levels deeper than 0.1 eV were 0.4 eV from measured ones on average, and anion vacancies' 0.6 eV; formation energies were 0.5 eV off for Schottky and Frenkel pairs, nearly all in halides, and a like calculation of neutral oxygen vacancies was 0.8 eV off."}}, "run_times": {"this_property": ["Our DFT code, r²SCAN single point (12 atoms, 4×4×4 k-mesh): 6 s on 4 vCPUs (AMD EPYC).", "Our DFT code, HSE06 single point with band energies (12 atoms, 4×4×4 k-mesh, bands at 4 k-points): 49 s on 16 vCPUs (AMD EPYC).", "Our DFT code, r²SCAN single point with band energies (12 atoms, 5×5×5 k-mesh, bands at 4 k-points): 8 s on 4 vCPUs (AMD EPYC).", "Our DFT code, r²SCAN DFPT Γ-point phonons, permittivity and Born charges with their ground state (12 atoms, 5×5×5 k-mesh, further k-points of its own for the field's response): 33 s on 16 vCPUs (AMD EPYC).", "Our DFT code, r²SCAN DFPT Γ-point phonons with their ground state (12 atoms, 7×7×7 k-mesh): 29 s on 16 vCPUs (AMD EPYC).", "pydefect, finite-size charge corrections, 17 runs: 2 to 3 s each on 4 vCPUs, summing to 46 s.", "Its runs, timed or not, include those on the perfect crystal, and any on an element, but not those behind its hull of competing phases."]}}